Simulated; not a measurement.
{"series": "Capture at the levels of Cr_Ga in zinc-blende GaAs", "what_changes": "the charge", "about": "These values are gathered from the members' own records, and the series may have further members that aren't given here. A pair of members is compared in the methods that have both. The methods disagree on it if two put it in opposite orders, each by more than any stated margin, and it's otherwise too close to tell if one is within that margin. Signs are counted likewise. A percentage is null where the mean size is within the margin. Agreement between methods doesn't show that they're right.", "quantities": [{"quantity": "the level above the valence band, in eV", "methods_and_checks": ["DFT, in supercells of 120 to 224 sites, with the screened hybrid HSE06, r²SCAN with 1/ε∞ of exact exchange (DD-r²SCAN), the middle-range hybrid HISS and plain r²SCAN. Each has its own band edges and its own curves, along the line between the two charges' minima. A small v is a vacancy. HSE06's levels passed their lab check, missing 55 measured ones, mostly in Si, Ge and GaN, by 0.13 eV on average (10% of the gap), while HISS's and r²SCAN's failed it. HSE06's differences within a host missed by 0.14 eV, nearly their own mean size, its only three in oxides were about 0.4 eV too shallow, and no gate oxide or silicon nitride was checked."], "members": [{"member": "(+1/0)", "note": "Its own record has further notes.", "HSE06": 0.06, "DD-r²SCAN": 0.16, "HISS": 0.02}, {"member": "(0/-1)", "HSE06": 0.62, "DD-r²SCAN": 0.75, "HISS": 0.53}]}, {"quantity": "the mean of the two charges' relaxation energies, in eV", "methods_and_checks": ["DFT, in supercells of 120 to 224 sites, with the screened hybrid HSE06, r²SCAN with 1/ε∞ of exact exchange (DD-r²SCAN), the middle-range hybrid HISS and plain r²SCAN. Each has its own band edges and its own curves, along the line between the two charges' minima. A small v is a vacancy. These missed their lab check: 20 in HSE06, mostly in GaN, were too large by 0.17 eV on average (53% of their mean), as an offset and not a factor, though changes within a host were good to 28%."], "members": [{"member": "(+1/0)", "note": "Its own record has further notes."}, {"member": "(0/-1)"}]}, {"quantity": "the classical barrier to capturing an electron, in eV, where the level is in the gap and the curves give one under 2.5", "methods_and_checks": ["DFT, in supercells of 120 to 224 sites, with the screened hybrid HSE06, r²SCAN with 1/ε∞ of exact exchange (DD-r²SCAN), the middle-range hybrid HISS and plain r²SCAN. Each has its own band edges and its own curves, along the line between the two charges' minima. A small v is a vacancy. These missed their lab check: half of 16 in HSE06 were 0.12 to 2.3 eV where the measured activation energy is under 0.09, so a high one doesn't show that the real capture is slow."], "members": [{"member": "(+1/0)", "note": "Its own record has further notes. HSE06's, DD-r²SCAN's and r²SCAN's rest on an extended curve."}, {"member": "(0/-1)", "note": "HSE06's, DD-r²SCAN's, HISS's and r²SCAN's rest on an extended curve.", "r²SCAN": 0.06}]}, {"quantity": "the classical barrier to capturing a hole, in eV, where the level is in the gap and the curves give one under 2.5", "methods_and_checks": ["DFT, in supercells of 120 to 224 sites, with the screened hybrid HSE06, r²SCAN with 1/ε∞ of exact exchange (DD-r²SCAN), the middle-range hybrid HISS and plain r²SCAN. Each has its own band edges and its own curves, along the line between the two charges' minima. A small v is a vacancy. These missed their lab check: half of 16 in HSE06 were 0.12 to 2.3 eV where the measured activation energy is under 0.09, so a high one doesn't show that the real capture is slow."], "members": [{"member": "(+1/0)", "note": "Its own record has further notes.", "HSE06": 0.01, "DD-r²SCAN": 0.0, "HISS": 0.02, "r²SCAN": 0.0}, {"member": "(0/-1)", "note": "HSE06's, DD-r²SCAN's, HISS's and r²SCAN's rest on an extended curve."}]}]}